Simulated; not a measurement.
{"series": "Oxygen vacancies in whole cells of amorphous In–Ga–Zn oxides with In:Ga = 1:1", "what_changes": "Zn's share of the cations, and the rate of cooling where the members' names differ in it", "about": "These values are gathered from the members' own records, and the series may have further members that aren't given here. A pair of members is compared in the methods that have both. The methods disagree on it if two put it in opposite orders, each by more than any stated margin, and it's otherwise too close to tell if one is within that margin. Signs are counted likewise. A percentage is null where the mean size is within the margin. Agreement between methods doesn't show that they're right.", "quantities": [{"quantity": "the mean over cells of the level (+2/0) between a cell's lowest forms, from the conduction edge, in eV", "methods_and_checks": ["Plane-wave PAW DFT, in periodic amorphous cells of about 72 metal atoms that a learned potential quenched and r²SCAN relaxed. r²SCAN found the structures, and the hybrids are single points there. DD-PBE0 has 1/ε∞ of exact exchange, and HISS is a double range-separated hybrid. \"HSE06, relaxed\" is no single point, but has each structure converged again in HSE06. The hybrids ran only at each cell's weightiest sites and saddles, of which there are mostly 10 to 25. The ionised vacancy's lowest site is the lowest of a search with a short anneal, net of any lasting gain that was found in the glass, and without changes that span the cell, which can lie lower. A neutral form counts only if it keeps its electrons, though one that gives them to the conduction band may lie lower. The methods share their cells, so they can agree on a difference that is only the cells' scatter, and the margin is only about one standard error of a difference. A formation energy has the Fermi level at the same method's conduction edge, with the atoms at rest, counts O from ½O₂ and H from ½H₂, and has Kumagai and Oba's correction for a charge's images, as the mean over the cell's converged structures at that charge. The level is the Fermi level at which the lowest forms that were found at the two charges tie, wherever they lie in the cell. It's counted from that edge, so one in the gap is negative. We found no measured thermodynamic level or formation energy of this defect in an amorphous film, so those and their trends with composition are unchecked. In crystalline ZnO, each method makes the vacancy deep, with no stable +1 charge, as is observed. Its filled level's depth there was 32% (1.0 eV) less than its absorption peak's energy in HSE06, which misses our bar of 0.8 eV, and 9 to 11% less in DD-PBE0 and HISS. With no bar set, 53 neutral vacancies' filled levels in amorphous InGaZnO₄ were compared with the mean optical depths of states in two sorts of transistor, which were put down to vacancies only by comparison with DFT. On average HSE06's were 17 and 31% too shallow, DD-PBE0's 36 and 13% too deep, and HISS's within 15%. HSE06's gap of amorphous InGaZnO₄ is 21% under measured ones, and DD-PBE0's and HISS's are 8 to 9% over."], "members": [{"member": "In:Ga:Zn = 1:1:0, cooled at 10 K/ps", "note": "8 cells have it, and the standard error is about 0.04.", "r²SCAN": 0.45, "HSE06": 0.25, "DD-PBE0": -0.13, "HISS": 0.0, "HSE06, relaxed": 0.21}, {"member": "In:Ga:Zn = 1:1:1, cooled at 10 K/ps", "note": "8 cells have it, and the standard error is about 0.03.", "r²SCAN": 0.42, "HSE06": 0.2, "DD-PBE0": -0.19, "HISS": -0.1, "HSE06, relaxed": 0.17}, {"member": "In:Ga:Zn = 1:1:2, cooled at 30 K/ps", "note": "8 cells have it, and the standard error is about 0.05.", "r²SCAN": 0.25, "HSE06": 0.04, "DD-PBE0": -0.36, "HISS": -0.23, "HSE06, relaxed": 0.0}, {"member": "In:Ga:Zn = 1:1:4, cooled at 10 K/ps", "note": "6 cells have it, and the standard error is about 0.07.", "r²SCAN": 0.34, "HSE06": 0.14, "DD-PBE0": -0.24, "HISS": -0.11, "HSE06, relaxed": 0.11}], "agreement": {"margin": 0.1, "all methods": {"on_each_member's_sign": {"agree": 0, "disagree": 4}, "on_each_pair's_order": {"agree": 2, "disagree": 0, "too_close_to_tell": 4}}, "HSE06 against r²SCAN": {"on_each_member's_sign": {"agree": 3, "disagree": 0, "too_close_to_tell": 1}, "on_each_pair's_order": {"agree": 3, "disagree": 0, "too_close_to_tell": 3}, "mean_difference": -0.207, "mean_absolute_difference_as_percent_of_the_mean_size": 56.8, "mean_absolute_difference_in_changes_between_members_as_percent_of_their_mean_size": 10.3}, "DD-PBE0 against r²SCAN": {"on_each_member's_sign": {"agree": 0, "disagree": 4}, "on_each_pair's_order": {"agree": 3, "disagree": 0, "too_close_to_tell": 3}, "mean_difference": -0.595, "mean_absolute_difference_as_percent_of_the_mean_size": 163.0, "mean_absolute_difference_in_changes_between_members_as_percent_of_their_mean_size": 17.6}, "HISS against r²SCAN": {"on_each_member's_sign": {"agree": 0, "disagree": 2, "too_close_to_tell": 2}, "on_each_pair's_order": {"agree": 3, "disagree": 0, "too_close_to_tell": 3}, "mean_difference": -0.475, "mean_absolute_difference_as_percent_of_the_mean_size": 130.1, "mean_absolute_difference_in_changes_between_members_as_percent_of_their_mean_size": 35.3}, "HSE06, relaxed against r²SCAN": {"on_each_member's_sign": {"agree": 3, "disagree": 0, "too_close_to_tell": 1}, "on_each_pair's_order": {"agree": 2, "disagree": 0, "too_close_to_tell": 4}, "mean_difference": -0.242, "mean_absolute_difference_as_percent_of_the_mean_size": 66.4, "mean_absolute_difference_in_changes_between_members_as_percent_of_their_mean_size": 10.3}}}, {"quantity": "the mean over cells of a cell's lowest formation energy at charge +2, with the Fermi level at the conduction edge, in eV", "methods_and_checks": ["Plane-wave PAW DFT, in periodic amorphous cells of about 72 metal atoms that a learned potential quenched and r²SCAN relaxed. r²SCAN found the structures, and the hybrids are single points there. DD-PBE0 has 1/ε∞ of exact exchange, and HISS is a double range-separated hybrid. \"HSE06, relaxed\" is no single point, but has each structure converged again in HSE06. The hybrids ran only at each cell's weightiest sites and saddles, of which there are mostly 10 to 25. The ionised vacancy's lowest site is the lowest of a search with a short anneal, net of any lasting gain that was found in the glass, and without changes that span the cell, which can lie lower. A neutral form counts only if it keeps its electrons, though one that gives them to the conduction band may lie lower. The methods share their cells, so they can agree on a difference that is only the cells' scatter, and the margin is only about one standard error of a difference. A formation energy has the Fermi level at the same method's conduction edge, with the atoms at rest, counts O from ½O₂ and H from ½H₂, and has Kumagai and Oba's correction for a charge's images, as the mean over the cell's converged structures at that charge. The level is the Fermi level at which the lowest forms that were found at the two charges tie, wherever they lie in the cell. It's counted from that edge, so one in the gap is negative. We found no measured thermodynamic level or formation energy of this defect in an amorphous film, so those and their trends with composition are unchecked. In crystalline ZnO, each method makes the vacancy deep, with no stable +1 charge, as is observed. Its filled level's depth there was 32% (1.0 eV) less than its absorption peak's energy in HSE06, which misses our bar of 0.8 eV, and 9 to 11% less in DD-PBE0 and HISS. With no bar set, 53 neutral vacancies' filled levels in amorphous InGaZnO₄ were compared with the mean optical depths of states in two sorts of transistor, which were put down to vacancies only by comparison with DFT. On average HSE06's were 17 and 31% too shallow, DD-PBE0's 36 and 13% too deep, and HISS's within 15%. HSE06's gap of amorphous InGaZnO₄ is 21% under measured ones, and DD-PBE0's and HISS's are 8 to 9% over."], "members": [{"member": "In:Ga:Zn = 1:1:0, cooled at 10 K/ps", "note": "8 cells have it, and the standard error is about 0.08.", "r²SCAN": 1.75, "HSE06": 1.91, "DD-PBE0": 2.72, "HISS": 2.75, "HSE06, relaxed": 1.99}, {"member": "In:Ga:Zn = 1:1:1, cooled at 10 K/ps", "note": "8 cells have it, and the standard error is about 0.07.", "r²SCAN": 1.94, "HSE06": 2.11, "DD-PBE0": 2.94, "HISS": 3.02, "HSE06, relaxed": 2.16}, {"member": "In:Ga:Zn = 1:1:2, cooled at 30 K/ps", "note": "8 cells have it, and the standard error is about 0.09.", "r²SCAN": 2.15, "HSE06": 2.38, "DD-PBE0": 3.25, "HISS": 3.32, "HSE06, relaxed": 2.45}, {"member": "In:Ga:Zn = 1:1:4, cooled at 10 K/ps", "note": "6 cells have it, and the standard error is about 0.08.", "r²SCAN": 2.07, "HSE06": 2.24, "DD-PBE0": 3.04, "HISS": 3.09, "HSE06, relaxed": 2.28}], "agreement": {"margin": 0.13, "all methods": {"on_each_member's_sign": {"agree": 4, "disagree": 0}, "on_each_pair's_order": {"agree": 4, "disagree": 0, "too_close_to_tell": 2}}, "HSE06 against r²SCAN": {"on_each_member's_sign": {"agree": 4, "disagree": 0}, "on_each_pair's_order": {"agree": 4, "disagree": 0, "too_close_to_tell": 2}, "mean_difference": 0.183, "mean_absolute_difference_as_percent_of_the_mean_size": 9.2, "mean_absolute_difference_in_changes_between_members_as_percent_of_their_mean_size": 15.8}, "DD-PBE0 against r²SCAN": {"on_each_member's_sign": {"agree": 4, "disagree": 0}, "on_each_pair's_order": {"agree": 4, "disagree": 0, "too_close_to_tell": 2}, "mean_difference": 1.01, "mean_absolute_difference_as_percent_of_the_mean_size": 51.1, "mean_absolute_difference_in_changes_between_members_as_percent_of_their_mean_size": 31.6}, "HISS against r²SCAN": {"on_each_member's_sign": {"agree": 4, "disagree": 0}, "on_each_pair's_order": {"agree": 4, "disagree": 0, "too_close_to_tell": 2}, "mean_difference": 1.07, "mean_absolute_difference_as_percent_of_the_mean_size": 54.0, "mean_absolute_difference_in_changes_between_members_as_percent_of_their_mean_size": 42.9}, "HSE06, relaxed against r²SCAN": {"on_each_member's_sign": {"agree": 4, "disagree": 0}, "on_each_pair's_order": {"agree": 4, "disagree": 0, "too_close_to_tell": 2}, "mean_difference": 0.243, "mean_absolute_difference_as_percent_of_the_mean_size": 12.3, "mean_absolute_difference_in_changes_between_members_as_percent_of_their_mean_size": 21.8}}}, {"quantity": "the mean over cells of a cell's lowest formation energy at charge 0, with the Fermi level at the conduction edge, in eV", "methods_and_checks": ["Plane-wave PAW DFT, in periodic amorphous cells of about 72 metal atoms that a learned potential quenched and r²SCAN relaxed. r²SCAN found the structures, and the hybrids are single points there. DD-PBE0 has 1/ε∞ of exact exchange, and HISS is a double range-separated hybrid. \"HSE06, relaxed\" is no single point, but has each structure converged again in HSE06. The hybrids ran only at each cell's weightiest sites and saddles, of which there are mostly 10 to 25. The ionised vacancy's lowest site is the lowest of a search with a short anneal, net of any lasting gain that was found in the glass, and without changes that span the cell, which can lie lower. A neutral form counts only if it keeps its electrons, though one that gives them to the conduction band may lie lower. The methods share their cells, so they can agree on a difference that is only the cells' scatter, and the margin is only about one standard error of a difference. A formation energy has the Fermi level at the same method's conduction edge, with the atoms at rest, counts O from ½O₂ and H from ½H₂, and has Kumagai and Oba's correction for a charge's images, as the mean over the cell's converged structures at that charge. The level is the Fermi level at which the lowest forms that were found at the two charges tie, wherever they lie in the cell. It's counted from that edge, so one in the gap is negative. We found no measured thermodynamic level or formation energy of this defect in an amorphous film, so those and their trends with composition are unchecked. In crystalline ZnO, each method makes the vacancy deep, with no stable +1 charge, as is observed. Its filled level's depth there was 32% (1.0 eV) less than its absorption peak's energy in HSE06, which misses our bar of 0.8 eV, and 9 to 11% less in DD-PBE0 and HISS. With no bar set, 53 neutral vacancies' filled levels in amorphous InGaZnO₄ were compared with the mean optical depths of states in two sorts of transistor, which were put down to vacancies only by comparison with DFT. On average HSE06's were 17 and 31% too shallow, DD-PBE0's 36 and 13% too deep, and HISS's within 15%. HSE06's gap of amorphous InGaZnO₄ is 21% under measured ones, and DD-PBE0's and HISS's are 8 to 9% over."], "members": [{"member": "In:Ga:Zn = 1:1:0, cooled at 10 K/ps", "note": "8 cells have it, and the standard error is about 0.08.", "r²SCAN": 2.66, "HSE06": 2.42, "DD-PBE0": 2.46, "HISS": 2.75, "HSE06, relaxed": 2.41}, {"member": "In:Ga:Zn = 1:1:1, cooled at 10 K/ps", "note": "8 cells have it, and the standard error is about 0.08.", "r²SCAN": 2.78, "HSE06": 2.51, "DD-PBE0": 2.55, "HISS": 2.82, "HSE06, relaxed": 2.5}, {"member": "In:Ga:Zn = 1:1:2, cooled at 30 K/ps", "note": "8 cells have it, and the standard error is about 0.06.", "r²SCAN": 2.65, "HSE06": 2.46, "DD-PBE0": 2.52, "HISS": 2.86, "HSE06, relaxed": 2.45}, {"member": "In:Ga:Zn = 1:1:4, cooled at 10 K/ps", "note": "6 cells have it, and the standard error is about 0.08.", "r²SCAN": 2.74, "HSE06": 2.51, "DD-PBE0": 2.55, "HISS": 2.86, "HSE06, relaxed": 2.51}], "agreement": {"margin": 0.12, "all methods": {"on_each_member's_sign": {"agree": 4, "disagree": 0}, "on_each_pair's_order": {"agree": 0, "disagree": 0, "too_close_to_tell": 6}}, "HSE06 against r²SCAN": {"on_each_member's_sign": {"agree": 4, "disagree": 0}, "on_each_pair's_order": {"agree": 0, "disagree": 0, "too_close_to_tell": 6}, "mean_difference": -0.233, "mean_absolute_difference_as_percent_of_the_mean_size": 8.6, "mean_absolute_difference_in_changes_between_members_as_percent_of_their_mean_size": null}, "DD-PBE0 against r²SCAN": {"on_each_member's_sign": {"agree": 4, "disagree": 0}, "on_each_pair's_order": {"agree": 0, "disagree": 0, "too_close_to_tell": 6}, "mean_difference": -0.188, "mean_absolute_difference_as_percent_of_the_mean_size": 6.9, "mean_absolute_difference_in_changes_between_members_as_percent_of_their_mean_size": null}, "HISS against r²SCAN": {"on_each_member's_sign": {"agree": 4, "disagree": 0}, "on_each_pair's_order": {"agree": 0, "disagree": 0, "too_close_to_tell": 6}, "mean_difference": 0.115, "mean_absolute_difference_as_percent_of_the_mean_size": 4.2, "mean_absolute_difference_in_changes_between_members_as_percent_of_their_mean_size": null}, "HSE06, relaxed against r²SCAN": {"on_each_member's_sign": {"agree": 4, "disagree": 0}, "on_each_pair's_order": {"agree": 0, "disagree": 0, "too_close_to_tell": 6}, "mean_difference": -0.24, "mean_absolute_difference_as_percent_of_the_mean_size": 8.9, "mean_absolute_difference_in_changes_between_members_as_percent_of_their_mean_size": null}}}, {"quantity": "the mean over cells of the long-range barrier at charge +2, in eV", "methods_and_checks": ["Plane-wave PAW DFT, in periodic amorphous cells of about 72 metal atoms that a learned potential quenched and r²SCAN relaxed. r²SCAN found the structures, and the hybrids are single points there. DD-PBE0 has 1/ε∞ of exact exchange, and HISS is a double range-separated hybrid. \"HSE06, relaxed\" is no single point, but has each structure converged again in HSE06. The hybrids ran only at each cell's weightiest sites and saddles, of which there are mostly 10 to 25. The ionised vacancy's lowest site is the lowest of a search with a short anneal, net of any lasting gain that was found in the glass, and without changes that span the cell, which can lie lower. A neutral form counts only if it keeps its electrons, though one that gives them to the conduction band may lie lower. The methods share their cells, so they can agree on a difference that is only the cells' scatter, and the margin is only about one standard error of a difference. D is the diffusivity of one defect of charge +2 on a cell's network of hops, and the barrier is that of the lowest way across it. D is the vacancy's, as the net flow of O that it carries, and not a tracer's. D at the edge is for the Fermi level at the conduction edge, if the ionised vacancy freely becomes the cell's lowest neutral one, which is assumed not to move. That one's hops would raise it, and a lower neutral form would lower it. It leaves out the charge +1, and the change in vibrations between those two. We found no measured barrier or rate that is known to be this defect's, so these values are unchecked. Models of films' anneals and transistors' drift that were built on like calculations have missed their tests against measurements."], "members": [{"member": "In:Ga:Zn = 1:1:0, cooled at 10 K/ps", "note": "8 cells have it, and the standard error is about 0.10.", "r²SCAN": 1.4, "HSE06": 1.45, "DD-PBE0": 1.48, "HISS": 1.71, "HSE06, relaxed": 1.44}, {"member": "In:Ga:Zn = 1:1:1, cooled at 10 K/ps", "note": "8 cells have it, and the standard error is about 0.06.", "r²SCAN": 1.35, "HSE06": 1.43, "DD-PBE0": 1.46, "HISS": 1.6, "HSE06, relaxed": 1.43}, {"member": "In:Ga:Zn = 1:1:2, cooled at 30 K/ps", "note": "8 cells have it, and the standard error is about 0.06.", "r²SCAN": 1.28, "HSE06": 1.34, "DD-PBE0": 1.38, "HISS": 1.53, "HSE06, relaxed": 1.34}, {"member": "In:Ga:Zn = 1:1:4, cooled at 10 K/ps", "note": "6 cells have it, and the standard error is about 0.06.", "r²SCAN": 1.41, "HSE06": 1.55, "DD-PBE0": 1.58, "HISS": 1.76, "HSE06, relaxed": 1.55}], "agreement": {"margin": 0.15, "all methods": {"on_each_member's_sign": {"agree": 4, "disagree": 0}, "on_each_pair's_order": {"agree": 0, "disagree": 0, "too_close_to_tell": 6}}, "HSE06 against r²SCAN": {"on_each_member's_sign": {"agree": 4, "disagree": 0}, "on_each_pair's_order": {"agree": 0, "disagree": 0, "too_close_to_tell": 6}, "mean_difference": 0.0825, "mean_absolute_difference_as_percent_of_the_mean_size": 6.1, "mean_absolute_difference_in_changes_between_members_as_percent_of_their_mean_size": null}, "DD-PBE0 against r²SCAN": {"on_each_member's_sign": {"agree": 4, "disagree": 0}, "on_each_pair's_order": {"agree": 0, "disagree": 0, "too_close_to_tell": 6}, "mean_difference": 0.115, "mean_absolute_difference_as_percent_of_the_mean_size": 8.5, "mean_absolute_difference_in_changes_between_members_as_percent_of_their_mean_size": null}, "HISS against r²SCAN": {"on_each_member's_sign": {"agree": 4, "disagree": 0}, "on_each_pair's_order": {"agree": 0, "disagree": 0, "too_close_to_tell": 6}, "mean_difference": 0.29, "mean_absolute_difference_as_percent_of_the_mean_size": 21.3, "mean_absolute_difference_in_changes_between_members_as_percent_of_their_mean_size": null}, "HSE06, relaxed against r²SCAN": {"on_each_member's_sign": {"agree": 4, "disagree": 0}, "on_each_pair's_order": {"agree": 0, "disagree": 0, "too_close_to_tell": 6}, "mean_difference": 0.08, "mean_absolute_difference_as_percent_of_the_mean_size": 5.9, "mean_absolute_difference_in_changes_between_members_as_percent_of_their_mean_size": null}}}, {"quantity": "the mean over cells of the formation energy at charge +2 at the top of the lowest way of hops across a cell, with the Fermi level at the conduction edge, in eV", "methods_and_checks": ["Plane-wave PAW DFT, in periodic amorphous cells of about 72 metal atoms that a learned potential quenched and r²SCAN relaxed. r²SCAN found the structures, and the hybrids are single points there. DD-PBE0 has 1/ε∞ of exact exchange, and HISS is a double range-separated hybrid. \"HSE06, relaxed\" is no single point, but has each structure converged again in HSE06. The hybrids ran only at each cell's weightiest sites and saddles, of which there are mostly 10 to 25. The ionised vacancy's lowest site is the lowest of a search with a short anneal, net of any lasting gain that was found in the glass, and without changes that span the cell, which can lie lower. A neutral form counts only if it keeps its electrons, though one that gives them to the conduction band may lie lower. The methods share their cells, so they can agree on a difference that is only the cells' scatter, and the margin is only about one standard error of a difference. A formation energy has the Fermi level at the same method's conduction edge, with the atoms at rest, counts O from ½O₂ and H from ½H₂, and has Kumagai and Oba's correction for a charge's images, as the mean over the cell's converged structures at that charge. The level is the Fermi level at which the lowest forms that were found at the two charges tie, wherever they lie in the cell. It's counted from that edge, so one in the gap is negative. We found no measured barrier or rate that is known to be this defect's, so these values are unchecked. Models of films' anneals and transistors' drift that were built on like calculations have missed their tests against measurements."], "members": [{"member": "In:Ga:Zn = 1:1:0, cooled at 10 K/ps", "note": "8 cells have it, and the standard error is about 0.09.", "r²SCAN": 3.15, "HSE06": 3.36, "DD-PBE0": 4.2, "HISS": 4.46, "HSE06, relaxed": 3.43}, {"member": "In:Ga:Zn = 1:1:1, cooled at 10 K/ps", "note": "8 cells have it, and the standard error is about 0.07.", "r²SCAN": 3.29, "HSE06": 3.54, "DD-PBE0": 4.4, "HISS": 4.61, "HSE06, relaxed": 3.59}, {"member": "In:Ga:Zn = 1:1:2, cooled at 30 K/ps", "note": "8 cells have it, and the standard error is about 0.07.", "r²SCAN": 3.43, "HSE06": 3.73, "DD-PBE0": 4.63, "HISS": 4.85, "HSE06, relaxed": 3.79}, {"member": "In:Ga:Zn = 1:1:4, cooled at 10 K/ps", "note": "6 cells have it, and the standard error is about 0.07.", "r²SCAN": 3.49, "HSE06": 3.79, "DD-PBE0": 4.61, "HISS": 4.84, "HSE06, relaxed": 3.84}], "agreement": {"margin": 0.12, "all methods": {"on_each_member's_sign": {"agree": 4, "disagree": 0}, "on_each_pair's_order": {"agree": 5, "disagree": 0, "too_close_to_tell": 1}}, "HSE06 against r²SCAN": {"on_each_member's_sign": {"agree": 4, "disagree": 0}, "on_each_pair's_order": {"agree": 5, "disagree": 0, "too_close_to_tell": 1}, "mean_difference": 0.265, "mean_absolute_difference_as_percent_of_the_mean_size": 7.9, "mean_absolute_difference_in_changes_between_members_as_percent_of_their_mean_size": 27.6}, "DD-PBE0 against r²SCAN": {"on_each_member's_sign": {"agree": 4, "disagree": 0}, "on_each_pair's_order": {"agree": 5, "disagree": 0, "too_close_to_tell": 1}, "mean_difference": 1.12, "mean_absolute_difference_as_percent_of_the_mean_size": 33.5, "mean_absolute_difference_in_changes_between_members_as_percent_of_their_mean_size": 39.7}, "HISS against r²SCAN": {"on_each_member's_sign": {"agree": 4, "disagree": 0}, "on_each_pair's_order": {"agree": 5, "disagree": 0, "too_close_to_tell": 1}, "mean_difference": 1.35, "mean_absolute_difference_as_percent_of_the_mean_size": 40.4, "mean_absolute_difference_in_changes_between_members_as_percent_of_their_mean_size": 31.0}, "HSE06, relaxed against r²SCAN": {"on_each_member's_sign": {"agree": 4, "disagree": 0}, "on_each_pair's_order": {"agree": 5, "disagree": 0, "too_close_to_tell": 1}, "mean_difference": 0.322, "mean_absolute_difference_as_percent_of_the_mean_size": 9.7, "mean_absolute_difference_in_changes_between_members_as_percent_of_their_mean_size": 25.0}}}, {"quantity": "the mean over cells of log10 of D, in cm²/s, at 300 °C", "methods_and_checks": ["Plane-wave PAW DFT, in periodic amorphous cells of about 72 metal atoms that a learned potential quenched and r²SCAN relaxed. r²SCAN found the structures, and the hybrids are single points there. DD-PBE0 has 1/ε∞ of exact exchange, and HISS is a double range-separated hybrid. \"HSE06, relaxed\" is no single point, but has each structure converged again in HSE06. The hybrids ran only at each cell's weightiest sites and saddles, of which there are mostly 10 to 25. The ionised vacancy's lowest site is the lowest of a search with a short anneal, net of any lasting gain that was found in the glass, and without changes that span the cell, which can lie lower. A neutral form counts only if it keeps its electrons, though one that gives them to the conduction band may lie lower. The methods share their cells, so they can agree on a difference that is only the cells' scatter, and the margin is only about one standard error of a difference. D is the diffusivity of one defect of charge +2 on a cell's network of hops, and the barrier is that of the lowest way across it. D is the vacancy's, as the net flow of O that it carries, and not a tracer's. D at the edge is for the Fermi level at the conduction edge, if the ionised vacancy freely becomes the cell's lowest neutral one, which is assumed not to move. That one's hops would raise it, and a lower neutral form would lower it. It leaves out the charge +1, and the change in vibrations between those two. We found no measured barrier or rate that is known to be this defect's, so these values are unchecked. Models of films' anneals and transistors' drift that were built on like calculations have missed their tests against measurements."], "members": [{"member": "In:Ga:Zn = 1:1:0, cooled at 10 K/ps", "note": "8 cells have it, and the standard error is about 0.7.", "HISS": -15.8}, {"member": "In:Ga:Zn = 1:1:1, cooled at 10 K/ps", "note": "8 cells have it, and the standard error is about 0.4.", "HSE06": -13.5, "HISS": -14.9, "HSE06, relaxed": -13.4}, {"member": "In:Ga:Zn = 1:1:2, cooled at 30 K/ps", "note": "8 cells have it, and the standard error is about 0.4.", "r²SCAN": -12.5, "HSE06": -12.5, "DD-PBE0": -12.7, "HSE06, relaxed": -12.6}, {"member": "In:Ga:Zn = 1:1:4, cooled at 10 K/ps", "note": "6 cells have it, and the standard error is about 0.7.", "r²SCAN": -13.3, "HSE06": -14.5, "DD-PBE0": -14.7, "HSE06, relaxed": -14.4}]}, {"quantity": "the mean over cells of log10 of D at the edge, in cm²/s, at 300 °C", "methods_and_checks": ["Plane-wave PAW DFT, in periodic amorphous cells of about 72 metal atoms that a learned potential quenched and r²SCAN relaxed. r²SCAN found the structures, and the hybrids are single points there. DD-PBE0 has 1/ε∞ of exact exchange, and HISS is a double range-separated hybrid. \"HSE06, relaxed\" is no single point, but has each structure converged again in HSE06. The hybrids ran only at each cell's weightiest sites and saddles, of which there are mostly 10 to 25. The ionised vacancy's lowest site is the lowest of a search with a short anneal, net of any lasting gain that was found in the glass, and without changes that span the cell, which can lie lower. A neutral form counts only if it keeps its electrons, though one that gives them to the conduction band may lie lower. The methods share their cells, so they can agree on a difference that is only the cells' scatter, and the margin is only about one standard error of a difference. D is the diffusivity of one defect of charge +2 on a cell's network of hops, and the barrier is that of the lowest way across it. D is the vacancy's, as the net flow of O that it carries, and not a tracer's. D at the edge is for the Fermi level at the conduction edge, if the ionised vacancy freely becomes the cell's lowest neutral one, which is assumed not to move. That one's hops would raise it, and a lower neutral form would lower it. It leaves out the charge +1, and the change in vibrations between those two. We found no measured barrier or rate that is known to be this defect's, so these values are unchecked. Models of films' anneals and transistors' drift that were built on like calculations have missed their tests against measurements."], "members": [{"member": "In:Ga:Zn = 1:1:0, cooled at 10 K/ps", "note": "8 cells have it, and the standard error is about 0.7."}, {"member": "In:Ga:Zn = 1:1:1, cooled at 10 K/ps", "note": "8 cells have it, and the standard error is about 0.6.", "HSE06": -13.5, "HSE06, relaxed": -13.4}, {"member": "In:Ga:Zn = 1:1:2, cooled at 30 K/ps", "note": "8 cells have it, and the standard error is about 0.5.", "r²SCAN": -12.5}, {"member": "In:Ga:Zn = 1:1:4, cooled at 10 K/ps", "note": "6 cells have it, and the standard error is about 0.8.", "r²SCAN": -13.3, "HSE06": -14.5, "HSE06, relaxed": -14.5}]}]}